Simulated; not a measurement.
{"formula": "ZnSO4·4H2O", "space_group": "P2_1/c", "property": "relaxed structure and formation energy", "method": {"name": "r²SCAN+rVV10", "program": "dft", "known_error": "On molecular and organic crystals with hydrogen in our tests, none with a Hubbard U, it put 14 formation energies 0.1 eV per atom below their measured enthalpies, and made volumes 5% too small, on average. Its competing phases and elements may have used any of our builds. Put on one zero, their energies agreed within 0.13 meV per atom in nine of ten, but about one magnetic run in fifty ended in another state."}, "notes": ["A learned potential took the relaxation's first steps, and DFT finished it. No distortion of lower symmetry was looked for, except any that an order of spins or orbitals brings, so the crystal may be unstable against one.", "The hull is built from a list of measured and predicted phases of these elements, in the same method. Most of those were relaxed by a learned potential and then loosely by DFT, which in a few left the potential's cell as it was.", "The formation energy leaves out zero-point energy, which matters with so much hydrogen.", "The cohesive energy is relative to free atoms, and not to free molecules.", "A label such as H1 counts that element's sites, in the structure's order.", "The formation energy is relative to hcp Zn, H₂ molecules, orthorhombic S₈ and O₂ molecules.", "Our list of phases has no other structure of this formula, so none was compared.", "In a crystal of molecules, the gap in r²SCAN+rVV10 was typically 35 to 45% narrower than by G₀W₀ in our tests."], "values": {"formation_energy_eV_per_atom": -1.269, "energy_above_hull_meV_per_atom": 0, "cohesive_energy_eV_per_atom": 3.84, "band_gap_eV": 5.48, "gap_is_direct": false, "least_direct_gap_eV": 5.51, "density_g_per_cm3": 2.55, "volume_Å3_per_atom": 8.43, "magnetic_order": "none", "dimensions_of_bonding": 0, "is_polar": false, "nearest_neighbours_Å": {"H–O": 0.97, "S–O": 1.47, "Zn–O": 2.05}, "neighbours": {"Zn": "6 O at 2.05 to 2.12 Å [ZnO₆ octahedron, angles 84 to 97°]", "H1, H2, H5 and H8": "1 O at 0.97 to 0.98 Å, facing 1 O at 1.81 to 1.93 Å (O–H···O 141 to 174°)", "H3, H4 and H7": "1 O at 0.98 Å, facing 1 O at 1.71 to 1.74 Å (O–H···O 172 to 179°)", "H6": "1 O at 0.97 Å, facing 1 O at 2.12 Å (O–H···O 138°)", "S": "4 O (1 at 1.47, 1 at 1.48 and 2 at 1.49 Å)", "O1, O2, O5 and O8": "2 H at 0.97 to 0.98 Å (107 to 108° apart) and 1 Zn at 2.05 to 2.10 Å", "O3 and O4": "1 S at 1.48 to 1.49 Å and 1 Zn at 2.11 to 2.12 Å (S–O–Zn 124 to 129°)", "O6 and O7": "1 S at 1.47 to 1.49 Å"}, "lowest_mixture_of_other_formulas": [{"formula": "H2O", "space_group": "R-3", "share_of_atoms": 0.5, "formation_energy_eV_per_atom": -1.067, "structure_is_from": "the Materials Project"}, {"formula": "ZnSO4·H2O", "space_group": "C2/c", "share_of_atoms": 0.5, "formation_energy_eV_per_atom": -1.469, "structure_is_from": "the Materials Project"}], "energy_above_that_mixture_meV_per_atom": -1}, "measured": ["Measured at an unlisted temperature: a = 5.914 Å, b = 13.566 Å, c = 9.806 Å and β = 126.41° (Anderson et al., American Mineralogist, 2012; COD 9014256). The relaxed volume is 4.1% smaller. In the measured cell, the relaxed fractional coordinates put every atom within 0.12 Å of its measured place.", "Measured: volume 8.79 Å³/atom (diffraction).", "Measured: volume 8.74 Å³/atom (150 K, diffraction)."], "structure": {"cell": {"a": 5.807, "b": 13.381, "c": 9.78, "beta": 126.98}, "sites": [["Zn", "4e", 0.1508, 0.1032, 0.2215], ["H", "4e", 0.033, 0.7371, 0.7136], ["H", "4e", 0.1042, 0.087, 0.4757], ["H", "4e", 0.1328, 0.5176, 0.1742], ["H", "4e", 0.1391, 0.1928, 0.7222], ["H", "4e", 0.3382, 0.683, 0.0421], ["H", "4e", 0.359, 0.0838, 0.0448], ["H", "4e", 0.3622, 0.5957, 0.9427], ["H", "4e", 0.4869, 0.1804, 0.1589], ["S", "4e", 0.3718, 0.6094, 0.6759], ["O", "4e", 0.0191, 0.5783, 0.1484], ["O", "4e", 0.0285, 0.2493, 0.2149], ["O", "4e", 0.2369, 0.5519, 0.7413], ["O", "4e", 0.264, 0.5713, 0.5045], ["O", "4e", 0.3122, 0.1409, 0.0852], ["O", "4e", 0.3068, 0.716, 0.6712], ["O", "4e", 0.3095, 0.0942, 0.7066], ["O", "4e", 0.4323, 0.6196, 0.0565]], "relaxed_in": "r²SCAN+rVV10", "before_relaxation": {"source": "a measured one from the Crystallography Open Database", "space_group": "P2_1/c", "cell": {"a": 5.914, "b": 13.566, "c": 9.806, "beta": 126.41}, "sites": [["Zn", "4e", 0.151, 0.1014, 0.219], ["H", "4e", 0.025, 0.7342, 0.715], ["H", "4e", 0.109, 0.085, 0.473], ["H", "4e", 0.131, 0.5212, 0.174], ["H", "4e", 0.151, 0.1936, 0.728], ["H", "4e", 0.35, 0.685, 0.046], ["H", "4e", 0.365, 0.091, 0.045], ["H", "4e", 0.373, 0.596, 0.953], ["H", "4e", 0.471, 0.1817, 0.144], ["S", "4e", 0.363, 0.606, 0.672], ["O", "4e", 0.011, 0.5762, 0.143], ["O", "4e", 0.037, 0.2484, 0.217], ["O", "4e", 0.245, 0.5473, 0.744], ["O", "4e", 0.251, 0.5761, 0.501], ["O", "4e", 0.306, 0.1406, 0.084], ["O", "4e", 0.309, 0.7116, 0.679], ["O", "4e", 0.324, 0.0918, 0.718], ["O", "4e", 0.437, 0.6244, 0.056]]}}, "notes_on_the_results": {"notes": ["Through its 6 O, Zn shares corners with 2 S. Through its 4 O, S shares corners with 2 Zn.", "The strongest bonds, judged by their lengths, form separate Zn₂H₁₆S₂O₁₆ groups, and the shortest contact between those is H–O at 1.71 Å. Between atoms other than H it is O–O at 2.69 Å.", "The relaxed crystal is itself among the listed phases, one from the Materials Project, and the Materials Project or the COD lists a sample in its space group.", "No moments survive from a start with parallel spins.", "The band gap is indirect, from a point near k = (0.2, 0, 0.05) to Γ. At their nearest, the two edges' k-points lie 0.30 Å⁻¹ apart. The least direct gap lies at Γ. Here k is in the reciprocal axes of the conventional cell."]}, "run_times": {"relaxation_and_ground_state": ["The learned potential PET-MAD, first guess at the structure, which DFT may not use (72 atoms): 31 s on 4 vCPUs (AMD EPYC).", "r²SCAN+rVV10 single point (72 atoms, 18 k-points, spin-polarised): 20 s on 16 vCPUs (Intel Xeon).", "r²SCAN+rVV10 relaxation, 2 runs (72 atoms): 44 s (18 k-points, 10 steps) and 48 s (80 k-points, 2 steps) on 16 vCPUs (Intel Xeon).", "r²SCAN+rVV10 single point with band energies, 2 runs (72 atoms, 16 k-points): 32 s (bands at 21 k-points) and 60 s (bands at 93 k-points) on 16 vCPUs (Intel Xeon).", "Together these used 56 vCPU-minutes."]}}